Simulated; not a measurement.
{"formula": "C23H22BrN3O3", "space_group": "P1", "property": "spin–orbit splittings at the band edges", "method": {"name": "r²SCAN with spin–orbit coupling", "program": "dft", "known_error": "In our tests on 11 semiconductors with no atom heavier than tellurium, r²SCAN's split-off energies were typically 5% under the measured ones (in Carrier and Wei, arXiv:cond-mat/0403409), while its gaps are usually too narrow, and its spin splittings have had only one test against measurement (Sakano et al., arXiv:1205.3005)."}, "notes": ["The bands, and so the gap, were made self-consistent with spin–orbit coupling, with no atom moved.", "Coordinates of k are in the reciprocal axes of the conventional cell.", "The remaining notes are on the crystal's structure and ground state.", "In a crystal of molecules, the gap in r²SCAN+rVV10 was typically 35 to 45% narrower than by G₀W₀ in our tests."], "structure": {"cell": {"a": 5.558, "b": 7.831, "c": 11.921, "alpha": 80.82, "beta": 88.17, "gamma": 74.05}, "sites": [["C", "1a", 0, 0, 0], ["C", "1a", -0.0006, 0.8135, 0.9855], ["C", "1a", 0.0281, 0.2303, 0.7544], ["C", "1a", 0.0769, 0.2363, 0.6393], ["C", "1a", 0.0619, 0.9356, 0.3242], ["C", "1a", 0.0795, 0.3196, 0.1263], ["C", "1a", 0.1279, 0.9477, 0.2097], ["C", "1a", 0.1514, 0.5911, 0.8563], ["C", "1a", 0.2417, 0.4437, 0.2654], ["C", "1a", 0.2344, 0.8429, 0.4099], ["C", "1a", 0.3338, 0.5696, 0.7758], ["C", "1a", 0.3738, 0.8638, 0.1829], ["C", "1a", 0.4217, 0.288, 0.3378], ["C", "1a", 0.4479, 0.71, 0.7796], ["C", "1a", 0.4766, 0.7602, 0.3797], ["C", "1a", 0.549, 0.7692, 0.2671], ["C", "1a", 0.7016, 0.0894, 0.7343], ["C", "1a", 0.7527, 0.0928, 0.619], ["C", "1a", 0.7912, 0.1438, 0.9281], ["C", "1a", 0.8385, 0.1584, 0.8026], ["C", "1a", 0.8605, 0.2538, 0.097], ["C", "1a", 0.9388, 0.1679, 0.5712], ["C", "1a", 0.9336, 0.0434, 0.1191], ["H", "1a", 0.0184, 0.5168, 0.8868], ["H", "1a", 0.139, 0.2784, 0.8088], ["H", "1a", 0.1506, 0.5494, 0.3144], ["H", "1a", 0.1773, 0.0258, 0.9723], ["H", "1a", 0.2238, 0.2936, 0.6023], ["H", "1a", 0.1797, 0.8328, 0.4982], ["H", "1a", 0.3306, 0.2398, 0.4139], ["H", "1a", 0.3331, 0.501, 0.1925], ["H", "1a", 0.3833, 0.4675, 0.7218], ["H", "1a", 0.4348, 0.8669, 0.0955], ["H", "1a", 0.4904, 0.1765, 0.2901], ["H", "1a", 0.5805, 0.3302, 0.3637], ["H", "1a", 0.5537, 0.0338, 0.772], ["H", "1a", 0.6026, 0.7382, 0.73], ["H", "1a", 0.614, 0.1078, 0.9456], ["H", "1a", 0.6449, 0.0385, 0.5666], ["H", "1a", 0.7364, 0.7014, 0.2435], ["H", "1a", 0.7034, 0.3072, 0.1502], ["H", "1a", 0.624, 0.3952, 0.9655], ["H", "1a", 0.7605, 0.0069, 0.143], ["H", "1a", 0.8709, 0.9973, 0.3473], ["H", "1a", 0.9748, 0.1754, 0.4809], ["O", "1a", 0.0392, 0.386, 0.2242], ["O", "1a", 0.2697, 0.3068, 0.0718], ["O", "1a", 0.8636, 0.7304, 0.0358], ["N", "1a", 0.1614, 0.7386, 0.9024], ["N", "1a", 0.3439, 0.8128, 0.8552], ["N", "1a", 0.7949, 0.3049, 0.9758], ["Br", "1a", 0.7107, 0.6216, 0.4948]], "relaxed_in": "r²SCAN+rVV10", "starting_structure": "a measured one from the Crystallography Open Database"}, "values": {"r²SCAN_gap_without_the_coupling_eV": 3.31, "r²SCAN_gap_with_the_coupling_eV": 3.31, "valence_top_at": "zone-boundary point k = (0.5, 0, 0)", "conduction_bottom_at": "zone-boundary point k = (0, 0.5, 0.5)", "valence_spin_splitting_meV": 0, "valence_spin_splitting_coefficient_α_eV_Å": "under 0.05", "conduction_spin_splitting_meV": 0, "conduction_spin_splitting_coefficient_α_eV_Å": "under 0.05"}, "ground_state": {"method": "r²SCAN+rVV10", "program": "dft", "energy_above_hull_meV_per_atom": 233, "magnetic_order": "none"}, "notes_on_the_results": {"notes": ["Without the coupling, neither edge is a threefold level that lies clear of the other bands, so no split-off energy is given.", "Spins at the valence edge: the band's two branches lie within 1 meV of each other. Near the zone-boundary point k = (0.5, 0, 0) they have no splitting that is linear in k, or one with a coefficient under 0.05 eV Å.", "Spins at the conduction edge: the band's two branches lie within 1 meV of each other. Near the zone-boundary point k = (0, 0.5, 0.5) they have no splitting that is linear in k, or one with a coefficient under 0.05 eV Å.", "The remaining notes are on the crystal's structure and ground state.", "Its volume ends 6% smaller than in the measured structure from which it began. The calculation leaves out thermal and zero-point expansion."]}, "run_times": {"this_property": ["r²SCAN single point, 2 runs (52 atoms): 12 s (24 k-points) and 22 s (100 k-points) on 16 vCPUs.", "r²SCAN single point with band energies, 3 runs (52 atoms, 24 k-points): from 12 s (bands at 15 k-points) to 23 s (bands at 111 k-points) on 16 vCPUs (AMD EPYC), summing to 57 s.", "r²SCAN+SOC single point with band energies (52 atoms, 24 k-points, with a search for the band edges over many further k-points): 82 s on 16 vCPUs (AMD EPYC).", "Together these used 46 vCPU-minutes."]}}